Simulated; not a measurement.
{"formula": "Ga7Se10", "space_group": "R32", "property": "band gap under pressure", "method": {"name": "r²SCAN+rVV10, from cells of slightly less and more volume with the shape and atoms relaxed, at 0 K", "program": "dft", "known_error": "In our tests of r²SCAN on nine mostly stiff crystals without moments, the gap's dE/d ln V was on average 1.0 eV from the measured one and its dE/dP 7 meV per GPa, though a soft crystal's error per GPa can be many times that."}, "notes": ["The remaining notes are on the crystal's structure and ground state.", "The gap in r²SCAN+rVV10 is typically 20 to 30% too narrow, by our tests."], "values": {"gap_slope_with_pressure_meV_per_GPa": 81.7, "gap_slope_with_log_volume_eV": -2.37, "least_direct_gap_slope_with_log_volume_eV": -2.25, "hydrostatic_bulk_modulus_GPa": 29.0}, "structure": {"cell": {"a": 13.298, "c": 16.694}, "sites": [["Ga", "6c", 0, 0, 0.0733], ["Ga", "18f", 0.0047, 0.4179, 0.7494], ["Ga", "18f", 0.0794, 0.1938, 0.2713], ["Se", "6c", 0, 0, 0.3306], ["Se", "9d", 0.5861, 0, 0], ["Se", "9e", 0.1749, 0, 0.5], ["Se", "18f", 0.0311, 0.465, 0.393], ["Se", "18f", 0.0557, 0.8648, 0.1311]], "relaxed_in": "r²SCAN+rVV10", "starting_structure": "a guess, made by putting other elements into another crystal's structure, and relaxing or resizing it with learned potentials"}, "ground_state": {"method": "r²SCAN+rVV10", "program": "dft", "energy_above_hull_meV_per_atom": 3, "band_gap_eV": 2.01, "magnetic_order": "none"}, "notes_on_the_results": {"notes": ["With 2% less and more volume (steps of 0.02 in ln V), and the shape and atoms relaxed, the pressure changes by +0.62 and −0.54 GPa, which is a bulk modulus of 29.0 GPa. Each 1% of volume changes a by 0.39% and c by 0.23%.", "The r²SCAN+rVV10 gap changes by +46 meV when squeezed and by −49 meV when stretched, so dE/d ln V is −2.37 eV and dE/dP is 81.7 meV per GPa.", "The least direct gap changes by +44 meV when squeezed and by −46 meV when stretched, so its dE/d ln V is −2.25 eV and its dE/dP is 77.4 meV per GPa."]}, "run_times": {"this_property": ["r²SCAN+rVV10 relaxation in a fixed cell, 5 runs (34 atoms, 54 k-points): from 35 s (3 steps) to 2.7 min (5 steps) on 16 vCPUs, summing to 6.6 min.", "r²SCAN+rVV10 single point with band energies, 3 runs (34 atoms, 3×3×3 k-mesh, bands at 24 k-points): 31 to 69 s each on 16 vCPUs (Intel Xeon), summing to 2.3 min.", "Together these used 2.4 vCPU-hours."]}}